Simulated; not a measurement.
{"formula": "TaV2Au2", "space_group": "I4/mmm", "property": "orbital make-up of the electronic states", "method": {"name": "r²SCAN, with Löwdin's projections of the states", "program": "our DFT code", "known_error": "In our tests on 61 crystals, our DFT code and VASP agreed within 0.05 eV on a centre and 1 point on a share nine times in ten, but another choice of orbitals often changes a share by 10 to 60% of itself, and typically moves a centre by 0.1 eV, or by 0.3 for an early metal's d and 0.7 for a metal's p."}, "notes": ["Our DFT code projects the states on free atoms' orbitals, made orthogonal by Löwdin's method, and our own script averages over energy, so counts and shares are approximate.", "A shell's centre is the mean energy of the middle 80% of its filled states, over all its element's atoms, and its marks are the means around their 10% and 90% points. Its count includes its share of the bonds, so a formally empty shell has one too.", "Energies are from the Fermi level, and states are counted down to −12 eV, or −17 for Ta 5d and V 3d. A shell may have gaps between its marks, so its centre is a mean and needn't be a level. Weight in a distant band can pull a mark far out, and the centre too.", "Densities of states are of both spins, and are converged to about 5%, except beside narrow peaks and in dips. Those at the Fermi level are averaged over about 0.1 eV, so beside a steep edge they take in its tail.", "The rest of the states lies in shells that aren't named, such as most elements' outer s, or in no orbital, as between the atoms. Most metals' empty p shells aren't projected on, so their neighbours' counts and shares take in part of that weight.", "These states are calculated without spin–orbit coupling, which would split Au 5d and Ta 5d.", "The remaining notes are on the crystal's structure and ground state.", "r²SCAN can give a metal moments that are too large, or that the real one lacks, and can choose the wrong order.", "r²SCAN's large moments on V made several metals' volumes over 5% too large in our tests."], "values": {"filled_shells": {"Ta 5d": {"electrons_per_atom": 4.1, "centre_eV": -2.38, "lower_mark_eV": -4.7, "upper_mark_eV": -0.8}, "V 3d": {"electrons_per_atom": 3.9, "centre_eV": -1.95, "lower_mark_eV": -4.7, "upper_mark_eV": -0.5}, "Au 5d": {"electrons_per_atom": 9.6, "centre_eV": -5.06, "lower_mark_eV": -6.6, "upper_mark_eV": -3.1}}, "states_at_the_fermi_level_per_eV_per_atom": 0.57, "mean_states_per_eV_per_atom_in_ranges_from_the_fermi_level": {"−1.5 to 0 eV": 0.69, "−0.3 to 0 eV": 0.54, "0 to 0.3 eV": 0.64, "0 to 1.5 eV": 1.05}, "shares_at_the_fermi_level_percent": {"V 3d": 51, "Ta 5d": 21, "Au 5d": 6, "the rest": 22}, "states_at_the_fermi_level_per_eV_per_atom_of_its_element": {"Ta 5d": 0.6, "V 3d": 0.72, "Au 5d": 0.086}}, "structure": {"cell": {"a": 3.274, "c": 15.145}, "sites": [["Ta", "2a", 0, 0, 0], ["V", "4e", 0, 0, 0.4028], ["Au", "4e", 0, 0, 0.1952]], "relaxed_in": "r²SCAN", "starting_structure": "a calculated one from the Open Quantum Materials Database"}, "ground_state": {"method": "r²SCAN", "program": "our DFT code", "energy_above_hull_meV_per_atom": 24, "magnetic_order": "antiferromagnetic"}, "notes_on_the_results": {"notes": ["Within 1.5 eV of the Fermi level the density of states, per eV and atom and averaged over about 0.1 eV, is highest (1.62) at +1.15 eV. It stays above half of that from +0.53 to +1.48 eV. Within 1.5 eV of the Fermi level it is lowest (0.49) at −0.55 eV."]}, "run_times": {"this_property": ["Our DFT code, r²SCAN single point with density of states (10 atoms, 8×8×8 k-mesh, 3,150-point k-mesh for the density of states, spin-polarised): 53 s on 16 vCPUs (AMD EPYC)."]}}